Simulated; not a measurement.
{"material": "amorphous SiO₂/largely crystalline HfO₂ with an oxide layer of 75% Na and 25% Li", "family": "dipole layers between amorphous silica and largely crystalline hafnia", "design": {"dopant": "Li", "codopant": "Na", "share": 75}, "added_cations_1e14_per_cm2": {"Li": 1.81, "Na": 5.44}, "method": "Learned potentials made this structure. NEP89 quenched the two films, and PET-MAD relaxed them, and then, with every mass set to 25 u, melted the middle of the stack at 5000 K, held it at 3200 K for 4.5 ps, cooled it to 1400 K in 9 ps and then to 100 K, and relaxed it. r²SCAN at 500 eV (PAW, Γ point, dipole correction) then relaxed it for up to 12 steps, towards 0.12 eV/Å. Atoms tagged 0 stayed where the potentials put them, and those tagged 2 moved as one body. The undoped stacks' and crystalline oxides' values were calculated beforehand in the DFT code, with the same PAW files. A threshold shift is the vacuum step of a blank, which is the same stack with a layer of HfO₂, less this stack's.", "check_against_measurements": "This method missed its check: for six elements, differences between mean shifts were 0.32 V off, where 0.25 was allowed and predicting no change gives 0.44. That supports a large change's direction, and not its size. The other quantities are unchecked. No measured shift was compared for Li. No measured shift was compared for Na.", "limits": "There is no silicon channel, gate metal or fixed charge, and the layer was put at the interface by hand. The potentials have no explicit long-range electrostatics. PET-MAD's energies favour large dipoles more than r²SCAN's do, so it probably exaggerates differences between layers. The slab's free faces can set its gap. The melt's height is fixed by an assumed volume for each oxide, which the added thickness mostly repeats.", "note": "This is one small glass. Its step scatters from glass to glass by 0.6 to 1.2 V, depending on the layer, so only the mean of many is a prediction. A state's shares are as the DFT code divides it among the atoms, and another division would give other shares.", "zero_of_the_shifts": "The blank only adds HfO₂ to HfO₂, which should shift nothing, yet its vacuum step lies 0.26 ± 0.05 V from that of the stack with no layer, for an unknown cause. So the zero of these shifts is unsure by about that much, and those from the blank were mostly more negative than the measured ones.", "threshold_shift_of_all_cells_V": {"mean": -1.454, "standard_error": 0.088, "cells": 125, "mean_from_the_stack_with_no_layer": -1.189}, "r2SCAN": {"vacuum_step_hafnia_less_silica_eV": 1.576, "slab_gap_eV": 2.664, "highest_filled_state_shares": {"O": 0.96, "Si": 0.0, "Hf": 0.04, "Na": 0.0, "Li": 0.0}, "lowest_empty_state_shares": {"O": 0.67, "Si": 0.31, "Hf": 0.0, "Na": 0.01, "Li": 0.01}, "threshold_shift_V": -3.203, "largest_force_left_eV_per_angstrom": 0.096, "dopants": {"Li": {"effective_coordination_number": 3.55, "oxygen_bond_angstrom": 1.987, "share_of_its_oxygens_on_Si": 1.0, "share_of_its_oxygens_on_Hf": 0.12}, "Na": {"effective_coordination_number": 3.92, "oxygen_bond_angstrom": 2.36, "share_of_its_oxygens_on_Si": 0.5, "share_of_its_oxygens_on_Hf": 0.75}}, "Si_O_Si_bridges": 44, "oxygens_on_one_Si": 9, "O_O_bonds": 0}, "structure_from_the_learned_potentials": {"cell_angstrom": [10.5, 10.5, 28.0], "elements": "O O O Si O Si Si Si O O O O O O Si O Si Si O O O O O O Si O Si O O Si Si Si O Si O O O Si Si O O O O O O O O Si O O O Si O Si O O O O O O Si O Si O Si O Si O Si O Si O O O O O O O Hf O O O O O O Hf Hf Hf O Hf O Hf O O Hf O O O O O O O O O O Hf O O Hf O O O O Hf O Hf Hf O O O O Hf O Hf O O Hf O O O Hf Hf O O Hf Hf Hf Hf O Hf Hf O O Hf Na Na Li O Li Na O Na O O Na Na", "tags": "101000111111111001111000110001010101111100111011101011100000001001110000112112112122122211111222121211211222112211112222212112211111212222212221111111111111", "positions_angstrom": [[6.332, 7.651, 11.352], [4.009, 0.845, 5.813], [2.332, 2.802, 11.896], [4.506, 9.771, 5.928], [3.148, 3.468, 6.28], [2.521, 4.906, 6.877], [3.338, 4.92, 9.827], [9.302, 2.997, 9.29], [6.967, 10.19, 12.119], [9.045, 5.943, 10.883], [7.865, 3.218, 14.854], [9.845, 1.081, 13.746], [1.84, 4.829, 10.51], [10.242, 6.257, 16.666], [7.013, 1.28, 11.687], [4.399, 2.02, 8.173], [7.486, 9.611, 6.119], [4.528, 2.015, 9.817], [6.522, 2.222, 12.904], [3.464, 1.003, 10.549], [8.635, 8.29, 12.097], [7.993, 0.663, 5.978], [10.472, 0.589, 6.363], [8.596, 8.468, 5.705], [7.369, 8.93, 11.056], [6.55, 5.316, 10.231], [9.773, 7.464, 6.261], [3.448, 8.718, 5.217], [9.188, 4.302, 8.39], [2.458, 1.14, 11.882], [3.411, 1.947, 6.876], [7.865, 4.866, 11.062], [0.634, 7.739, 5.371], [1.086, 3.489, 11.092], [2.069, 1.305, 7.534], [0.845, 0.767, 11.591], [0.024, 6.554, 12.968], [7.645, 9.49, 16.288], [9.778, 7.172, 11.686], [8.238, 3.425, 10.416], [2.666, 6.396, 6.169], [0.243, 10.16, 8.758], [8.572, 9.102, 9.793], [4.18, 3.574, 10.205], [10.38, 3.211, 12.176], [9.349, 5.873, 6.188], [6.22, 9.692, 9.871], [10.05, 1.561, 12.239], [0.206, 7.888, 10.49], [8.902, 1.745, 8.256], [6.055, 1.705, 10.396], [9.834, 4.478, 6.902], [4.133, 6.124, 10.599], [6.823, 3.672, 13.712], [0.348, 2.828, 9.765], [1.863, 9.152, 7.057], [10.144, 7.732, 7.838], [6.03, 9.548, 5.346], [9.42, 3.087, 6.097], [0.948, 4.583, 7.051], [9.185, 1.55, 6.656], [3.348, 5.159, 8.234], [5.657, 6.653, 10.278], [7.209, 9.273, 7.682], [2.166, 7.961, 5.943], [8.667, 1.271, 11.371], [10.071, 8.695, 9.215], [7.549, 4.66, 12.626], [1.078, 0.036, 7.418], [4.611, 9.432, 7.526], [5.838, 8.989, 8.48], [5.655, 7.423, 8.869], [8.302, 0.675, 18.891], [3.71, 7.367, 16.261], [1.65, 4.418, 22.731], [2.885, 9.209, 18.073], [2.35, 2.643, 18.245], [4.089, 0.909, 22.781], [1.87, 0.598, 17.685], [5.128, 4.45, 19.11], [1.685, 2.672, 20.774], [6.073, 9.806, 16.698], [1.649, 0.918, 22.727], [6.902, 7.913, 22.732], [0.463, 0.761, 19.114], [5.527, 4.413, 21.258], [0.278, 4.415, 21.255], [8.195, 6.162, 22.355], [6.477, 2.611, 17.678], [8.015, 2.542, 18.795], [2.922, 0.555, 13.258], [1.898, 7.694, 16.987], [5.887, 5.966, 16.566], [4.092, 4.411, 22.782], [5.526, 0.911, 21.259], [9.34, 0.914, 22.783], [2.12, 5.449, 16.768], [1.687, 9.663, 20.773], [0.591, 9.57, 17.072], [9.342, 4.413, 22.781], [7.562, 8.605, 14.954], [3.852, 0.862, 17.083], [9.658, 2.666, 20.965], [4.105, 3.524, 16.43], [0.983, 1.681, 16.196], [8.193, 9.661, 22.357], [9.663, 9.666, 20.968], [4.41, 2.661, 20.968], [9.69, 9.733, 18.6], [0.271, 4.59, 19.021], [6.937, 6.164, 20.772], [9.661, 6.164, 20.962], [0.03, 7.897, 19.116], [9.489, 2.158, 15.521], [7.939, 5.288, 18.436], [0.992, 3.744, 17.289], [8.192, 2.663, 22.358], [4.412, 9.66, 20.965], [6.938, 9.658, 20.774], [6.901, 4.415, 22.728], [1.651, 7.912, 22.725], [4.096, 5.356, 15.722], [1.688, 6.16, 20.769], [9.689, 6.153, 18.53], [0.246, 3.95, 15.258], [4.412, 6.161, 20.965], [0.276, 0.917, 21.258], [1.332, 7.771, 15.13], [5.175, 0.917, 19.209], [9.478, 2.937, 17.423], [4.817, 9.72, 18.261], [4.461, 2.641, 18.208], [9.343, 7.912, 22.778], [5.502, 7.916, 19.033], [0.278, 7.912, 21.253], [5.53, 7.911, 21.258], [2.942, 6.16, 22.354], [2.942, 2.663, 22.356], [4.092, 7.91, 22.782], [6.108, 6.049, 18.495], [2.943, 9.66, 22.356], [6.935, 2.662, 20.775], [6.898, 0.912, 22.728], [0.91, 5.846, 14.689], [2.921, 2.16, 14.917], [1.109, 9.948, 14.426], [7.838, 0.184, 9.007], [5.456, 4.37, 14.169], [8.279, 9.477, 13.56], [6.142, 1.521, 15.792], [8.389, 0.453, 16.013], [3.947, 4.461, 12.532], [8.346, 8.642, 17.5], [2.746, 5.338, 14.159], [7.989, 6.428, 15.639], [5.218, 8.478, 14.978]]}, "structure_after_r2SCAN": {"cell_angstrom": [10.5, 10.5, 28.0], "elements": "O O O Si O Si Si Si O O O O O O Si O Si Si O O O O O O Si O Si O O Si Si Si O Si O O O Si Si O O O O O O O O Si O O O Si O Si O O O O O O Si O Si O Si O Si O Si O Si O O O O O O O Hf O O O O O O Hf Hf Hf O Hf O Hf O O Hf O O O O O O O O O O Hf O O Hf O O O O Hf O Hf Hf O O O O Hf O Hf O O Hf O O O Hf Hf O O Hf Hf Hf Hf O Hf Hf O O Hf Na Na Li O Li Na O Na O O Na Na", "tags": "101000111111111001111000110001010101111100111011101011100000001001110000112112112122122211111222121211211222112211112222212112211111212222212221111111111111", "positions_angstrom": [[6.332, 7.69, 11.359], [4.009, 0.845, 5.813], [2.353, 2.792, 11.843], [4.506, 9.771, 5.928], [3.148, 3.468, 6.28], [2.521, 4.906, 6.877], [3.358, 4.93, 9.833], [9.3, 2.996, 9.303], [7.037, 10.262, 12.064], [9.058, 6.018, 10.799], [7.925, 3.233, 14.771], [9.767, 1.007, 13.608], [1.856, 4.825, 10.49], [10.287, 6.379, 16.535], [7.089, 1.333, 11.582], [4.399, 2.02, 8.173], [7.486, 9.611, 6.119], [4.567, 2.032, 9.806], [6.638, 2.317, 12.759], [3.525, 1.008, 10.533], [8.661, 8.331, 12.069], [7.993, 0.663, 5.978], [10.472, 0.589, 6.363], [8.596, 8.468, 5.705], [7.391, 8.953, 11.062], [6.562, 5.346, 10.239], [9.773, 7.464, 6.261], [3.448, 8.718, 5.217], [9.188, 4.302, 8.39], [2.498, 1.133, 11.851], [3.411, 1.947, 6.876], [7.902, 4.933, 11.05], [0.634, 7.739, 5.371], [1.104, 3.476, 11.058], [2.069, 1.305, 7.534], [0.896, 0.748, 11.516], [0.051, 6.575, 12.9], [7.74, 9.552, 16.206], [9.8, 7.212, 11.653], [8.249, 3.477, 10.422], [2.666, 6.396, 6.169], [0.243, 10.16, 8.758], [8.566, 9.094, 9.761], [4.216, 3.59, 10.192], [10.397, 3.164, 12.124], [9.349, 5.873, 6.188], [6.218, 9.697, 9.862], [10.075, 1.514, 12.133], [0.244, 7.926, 10.468], [8.902, 1.745, 8.256], [6.118, 1.722, 10.286], [9.834, 4.478, 6.902], [4.14, 6.144, 10.592], [6.895, 3.73, 13.648], [0.367, 2.842, 9.716], [1.863, 9.152, 7.057], [10.144, 7.732, 7.838], [6.03, 9.548, 5.346], [9.42, 3.087, 6.097], [0.948, 4.583, 7.051], [9.185, 1.55, 6.656], [3.348, 5.159, 8.234], [5.665, 6.677, 10.297], [7.209, 9.273, 7.682], [2.166, 7.961, 5.943], [8.737, 1.27, 11.158], [10.068, 8.703, 9.213], [7.65, 4.77, 12.623], [1.078, 0.036, 7.418], [4.611, 9.432, 7.526], [5.838, 8.989, 8.48], [5.655, 7.423, 8.869], [8.358, 0.846, 18.785], [3.733, 7.485, 16.233], [1.698, 4.587, 22.561], [2.934, 9.36, 17.972], [2.416, 2.752, 18.099], [4.137, 1.078, 22.61], [1.953, 0.713, 17.56], [5.157, 4.638, 18.934], [1.733, 2.84, 20.604], [6.175, 9.901, 16.587], [1.697, 1.087, 22.557], [6.95, 8.082, 22.561], [0.51, 0.923, 18.936], [5.575, 4.581, 21.087], [0.326, 4.584, 21.085], [8.243, 6.33, 22.185], [6.548, 2.776, 17.586], [8.095, 2.712, 18.693], [2.968, 0.568, 13.225], [1.906, 7.848, 16.916], [5.944, 6.137, 16.395], [4.14, 4.58, 22.611], [5.574, 1.079, 21.088], [9.387, 1.083, 22.613], [2.146, 5.56, 16.64], [1.735, 9.832, 20.603], [0.66, 9.706, 16.922], [9.39, 4.582, 22.611], [7.683, 8.692, 14.857], [3.942, 0.982, 16.913], [9.706, 2.835, 20.795], [4.151, 3.666, 16.337], [1.074, 1.755, 16.016], [8.241, 9.83, 22.186], [9.711, 9.835, 20.797], [4.458, 2.83, 20.798], [9.738, 9.9, 18.46], [0.292, 4.741, 18.854], [6.985, 6.333, 20.602], [9.709, 6.332, 20.792], [0.134, 8.053, 18.935], [9.603, 2.228, 15.423], [7.99, 5.414, 18.274], [1.048, 3.851, 17.182], [8.24, 2.832, 22.188], [4.459, 9.829, 20.795], [6.986, 9.826, 20.604], [6.949, 4.584, 22.558], [1.699, 8.081, 22.555], [4.117, 5.486, 15.645], [1.736, 6.329, 20.599], [9.718, 6.32, 18.393], [0.297, 4.041, 15.146], [4.46, 6.33, 20.795], [0.324, 1.086, 21.088], [1.386, 7.876, 15.04], [5.215, 1.065, 19.05], [9.554, 3.011, 17.276], [4.87, 9.857, 18.133], [4.536, 2.803, 18.113], [9.391, 8.08, 22.608], [5.567, 8.068, 18.875], [0.326, 8.081, 21.083], [5.578, 8.079, 21.088], [2.99, 6.329, 22.183], [2.989, 2.832, 22.186], [4.139, 8.079, 22.612], [6.173, 6.214, 18.332], [2.991, 9.828, 22.185], [6.983, 2.83, 20.605], [6.946, 1.081, 22.558], [0.975, 5.95, 14.642], [3.176, 2.083, 14.955], [1.136, 10.038, 14.45], [7.836, 0.222, 9.061], [5.506, 4.383, 14.07], [8.467, 9.651, 13.541], [6.277, 1.589, 15.776], [8.54, 0.496, 15.983], [3.936, 4.414, 12.54], [8.406, 8.696, 17.434], [2.818, 5.491, 14.06], [8.062, 6.501, 15.52], [5.354, 8.464, 14.967]]}, "run_times": ["melt and quench of 2 cells with the learned potential PET-MAD, 64 runs (156 atoms): 2,071 to 7,393 s each on 4 vCPUs (AMD EPYC, Intel Xeon).", "r²SCAN relaxation, 126 runs (156 atoms): 105 to 1,042 s each on 16 vCPUs (AMD EPYC, Intel Xeon).", "HSE06 single point, 4 runs (156 atoms): 309 to 415 s each on 16 vCPUs (AMD EPYC)."]}